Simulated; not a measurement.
{"formula": "Ca2Pt3", "space_group": "Cmce", "property": "optical response and colour of a metal", "method": {"name": "r²SCAN", "program": "dft", "known_error": "In our tests on 21 metals, its reflectance near 633 nm missed the measured one by 4 percentage points in the median, but by 19 to 28 in copper, TiN and AuAl₂, and in an earlier test by 38 in VN."}, "notes": ["The spectrum is that of independent particles, without local fields or spin–orbit coupling. The free electrons' damping isn't calculated, but taken as 0.1 eV. The transitions between bands are smeared by 0.1 eV, and their lifetimes, which would smooth peaks and dips, are left out.", "A reflectance is a flat surface's at normal incidence, and the colour is that of its mirror reflection in daylight. They and ε are means over polarisations. The film is free-standing and has that mean ε, and the sunlight is AM1.5G. The sphere is far smaller than the wavelength, and a value for a range is a mean over photon energy.", "The lowest plasmon is taken as the first energy at which ε₁ rises through zero with an ε₂ under 2, or under 5 if that zero is sharp. The strongest peak of energy loss can lie far higher. Over 8 eV ε₁ often grazes zero, so the plasmon can be many eV wide, and another zero could have counted. Its energy hasn't been tested against measurement."], "caution": "The crystal's structure or ground state is in some doubt; see the notes after the results.", "structure": {"cell": {"a": 5.4, "b": 9.489, "c": 8.217}, "sites": [["Ca", "8f", 0, 0.1563, 0.4068], ["Pt", "4a", 0, 0, 0], ["Pt", "8e", 0.25, 0.4022, 0.25]], "relaxed_in": "r²SCAN", "starting_structure": "a calculated one from the Open Quantum Materials Database"}, "values": {"unscreened_plasma_energy_of_free_electrons_eV": 3.51, "least_unscreened_plasma_energy_over_polarisations_eV": 2.31, "polarisation_of_plasmon_and_onset": "along a", "lowest_plasmon_eV": 8.04, "interband_onset_eV": null, "reflectance_percent": {"450 nm": 47, "550 nm": 47, "633 nm": 46, "650 nm": 47}, "permittivity_at_633_nm": {"ε1": 2.5, "ε2": 14}, "interband_ε2": {"0.5 eV": 23, "0.75 eV": 25, "1 eV": 24, "1.25 eV": 24, "1.5 eV": 25, "2 eV": 14, "3 eV": 11, "5 eV": 5.4}, "colour_CIELAB": {"L*": 74, "a*": 0, "b*": 0, "C*": 0}, "sunlight_absorbed_by_an_opaque_piece_percent": 50, "daylight_through_a_10_nm_film_percent": 32, "width_of_hyperbolic_range_eV": 0.0, "absorption_of_a_small_sphere_in_water_um2_per_um3": {"400 to 700 nm": 15, "700 to 1350 nm": 4.9}, "mean_interband_ε2_from_800_to_2500_nm": 25}, "ground_state": {"method": "r²SCAN", "program": "dft", "energy_above_hull_meV_per_atom": 8, "magnetic_order": "none"}, "notes_on_the_results": {"notes": ["The free electrons' plasma energy is 3.51 eV (4.5 along a, 2.3 along b and 3.4 along c). The plasmon is given for light polarised along a, where the crystal conducts best. That polarisation's ε₁ first rises through zero at 1.18 eV, but with an ε₂ of 25 that is too damped to count as a plasmon. The lowest zero that is sharp, or has little loss, is the plasmon at 8.04 eV.", "For light polarised along a, the ε₂ of the transitions between bands is already over 1 at 0.3 eV, the lowest energy that is looked at, so no onset is given. A clear window, in which it stays under 1 just above the plasmon, is looked for only where the plasmon lies under 5 eV.", "At 633 nm, by axis, ε is −1.4 + 22i along a, 10 + 7.3i along b and −1.5 + 13i along c. Depending on the polarisation, it reflects 56% along a, 34% along b and 49% along c, a contrast of 22 points.", "The absorption of a small sphere of it in water has no strong, clear peak between 0.5 and 5 eV, but rises to 93 μm² per μm³ by 5 eV. The sphere's plasmon needs ε₁ near −3.5 and a small ε₂.", "From 1.37 eV to 4.57 eV, ε₁ is negative for one polarisation and positive for another, and that is the widest of several such stretches. But to count as hyperbolic it has to be larger in size than ε₂ in both, and no such range is 0.05 eV wide. Within that stretch it comes nearest at 1.68 eV, where ε is −7.0 + 20i along a, 9.3 + 5.7i along b and −12 + 18i along c.", "The remaining notes are on the crystal's structure and ground state.", "The crystal lies 8 meV per atom above another structure of this formula, one from Alexandria in space group Immm."]}, "run_times": {"this_property": ["r²SCAN single point with independent-particle optics (10 atoms, 320 k-points, 160-point k-mesh for the optics, 187 bands, k·p interpolation between the k-points): 2.5 min on 4 vCPUs (AMD EPYC)."]}}